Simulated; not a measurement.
{"formula": "Ti3AuIn2", "space_group": "P4/mmm", "property": "magnetic moments under pressure", "method": {"name": "r²SCAN, from cells of slightly less and more volume with the shape and atoms relaxed, at 0 K", "program": "dft", "known_error": "In our tests of r²SCAN on three strongly magnetic metals, the net moment's fall with pressure was within 12% of the measured one in two of them, but three times too small in YFe₂, and in 29 crystals whose d ln m/d ln V was 1 or more, another meta-GGA found no magnetic order in half, and typically differed by a factor of two in the rest."}, "notes": ["The values leave out spin–orbit coupling.", "The remaining notes are on the crystal's structure and ground state.", "r²SCAN can give a metal moments that are too large, or that the real one lacks, and can choose the wrong order."], "caution": "Some of these results are doubtful; see the notes after them.", "values": {"log_moment_slope_with_log_volume": null, "hydrostatic_bulk_modulus_GPa": null}, "structure": {"cell": {"a": 2.972, "c": 12.595}, "sites": [["Ti", "1a", 0, 0, 0], ["Ti", "2g", 0, 0, 0.3484], ["Au", "1d", 0.5, 0.5, 0.5], ["In", "2h", 0.5, 0.5, 0.1737]], "relaxed_in": "r²SCAN", "starting_structure": "a calculated one from the Alexandria database"}, "ground_state": {"method": "r²SCAN", "program": "dft", "energy_above_hull_meV_per_atom": 23, "magnetic_order": "ferrimagnetic"}, "notes_on_the_results": {"notes": ["Under pressure the energy jumps in a strained cell, as it does where the electrons end in another state, so the numbers that follow may be far off, and don't count as results. With 2% less and more volume (steps of 0.02 in ln V), and the shape and atoms relaxed, in the same magnetic order, the pressure changes by +1.48 and −2.09 GPa, which is a bulk modulus of 89.4 GPa. Each 1% of volume changes a by 0.34% and c by 0.31%. The integral of the spin density's size, which is 0.62 μB per atom, changes by −23.04% when squeezed and by +1.78% when stretched. Those make no single slope, as where the spin state changes. The squeezed side alone gives a d ln m/d ln V of 11.52 and the stretched side 0.89, and neither counts as a result.", "Its elastic constants didn't settle whether the structure is mechanically stable, and these results are for it with its symmetry kept."]}, "run_times": {"this_property": ["r²SCAN relaxation in a fixed cell, 9 runs (6 atoms, 864 k-points, spin-polarised): from 15 s (1 step) to 33 s (3 steps) on 16 vCPUs, summing to 3.3 min."]}}